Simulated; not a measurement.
{"formula": "Ba2Sn8Sb", "space_group": "P-1", "property": "electric field gradients and quadrupole couplings", "method": {"name": "r²SCAN", "program": "dft", "known_error": "In our tests on 74 crystals, 83 quadrupole couplings of various elements lay typically 10% from the measured ones, and within 25% four times in five, though small ones can be far off."}, "notes": ["The gradients are for atoms at rest. Vzz is the tensor's principal value of largest size. A coupling is the size of eQVzz/h, for the isotope's tabulated quadrupole moment Q (Stone, IAEA, INDC(NDS)-0833, 2021). A site's number counts its element's sites in the structure's order.", "Spin–orbit coupling is left out, which can move the gradients at and beside Sn and Sb. In our tests it moved some heavy elements' by next to nothing, and Bi's in Bi₂Se₃ by over half.", "The remaining notes are on the crystal's structure and ground state.", "r²SCAN puts grey tin, the reference for Sn, about 0.1 eV per atom too far below white tin, the metal (against the real difference in Mehl et al., arXiv:2010.07168). So a metal's formation energy can be about 0.1 eV too high for each Sn atom, as our fit to measured intermetallics also finds, with a wide scatter. That changes its energy above the hull only where elemental Sn is a competing phase."], "caution": "Some of these results are doubtful; see the notes after them.", "structure": {"cell": {"a": 6.699, "b": 6.782, "c": 9.092, "alpha": 70.36, "beta": 76.94, "gamma": 61.7}, "sites": [["Ba", "2i", 0.2473, 0.5699, 0.3457], ["Sn", "2i", 0.0133, 0.738, 0.7642], ["Sn", "2i", 0.2815, 0.9751, 0.5058], ["Sn", "2i", 0.3251, 0.2104, 0.7626], ["Sn", "2i", 0.4493, 0.292, 0.0292], ["Sb", "1a", 0, 0, 0]], "relaxed_in": "r²SCAN", "starting_structure": "a calculated one from the Alexandria database"}, "values": {"sites": {"Ba": {"Vzz_1e21_V_per_m2": 3.08, "asymmetry": 0.08, "isotope": "137Ba", "quadrupole_coupling_size_MHz": 17.6, "highest_NQR_line_MHz": 8.8}, "Sn1": {"Vzz_1e21_V_per_m2": 6.24, "asymmetry": 0.87}, "Sn2": {"Vzz_1e21_V_per_m2": -14.4, "asymmetry": 0.28}, "Sn3": {"Vzz_1e21_V_per_m2": 10.3, "asymmetry": 0.86}, "Sn4": {"Vzz_1e21_V_per_m2": -13.5, "asymmetry": 0.91}, "Sb": {"Vzz_1e21_V_per_m2": -27.1, "asymmetry": 0.29, "Vzz_axis": "at 81° to its shortest bond (to Sn)", "isotope": "121Sb", "quadrupole_coupling_size_MHz": 356, "highest_NQR_line_MHz": 105}}}, "ground_state": {"method": "r²SCAN", "program": "dft", "energy_above_hull_meV_per_atom": 123, "magnetic_order": "none"}, "notes_on_the_results": {"notes": ["By Löwdin's projections, Sb's p orbital along the axis of Vzz holds 1.25 electrons, and the two across it 1.00 each on average. These counts move charge from anions to cations, so they compare only between sites with like neighbours, and to about 0.03 electron. In our tests such counts followed large changes of a gradient, but not always those of about 10%.", "At Ba, Sn1, Sn2, Sn3 and Sn4, a coarser mesh of k-points may change the gradient by up to a quarter, or by 0.04 × 10²¹ V/m² where it is small.", "Where the asymmetry is near 1, Vzz's sign and axis say little."]}, "run_times": {"this_property": ["r²SCAN single point with electric field gradients, 2 runs (11 atoms): 19 s (280 k-points) and 31 s (630 k-points) on 16 vCPUs (AMD EPYC).", "r²SCAN single point (11 atoms, 280 k-points): 28 s on 16 vCPUs (AMD EPYC).", "Together these used 21 vCPU-minutes."]}}